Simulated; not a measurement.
{"formula": "K3TaF8", "space_group": "P6_3mc", "property": "core-level binding energy in X-ray photoemission", "of": {"line": "Ta 4f7/2"}, "method": {"name": "HSE06 without the valence electrons' spin–orbit coupling, with a core electron taken out of one atom in a supercell of 96 atoms, and the valence electrons relaxed (ΔSCF)", "program": "dft", "known_error": "In our tests without moments, this calculation in HSE06 put 15 measured lines of elements past Ti too low by 0.4 to 2.8 eV, so only differences between one element's crystals should be set against measurements."}, "notes": ["The hole leaves the supercell charged. The DFT code adds 0.81 eV for its periodic images, with the electrons' permittivity of 2.1 that it gives in r²SCAN.", "Counted from the valence band's top, an energy tells as much of that top as of the atom's charge, and a spectrum that is counted from the Fermi level would lie higher.", "By the DFT code's own estimate, its PAW data for the atom with the hole could move these energies by up to 0.25 eV.", "The energies are the calculation's own, with no measured line to set their scale. In the supercell, the DFT code's search for a lower state of the electrons was off. Satellites, vibrations and surfaces are left out.", "The remaining notes are on the crystal's structure and ground state.", "The gap of a halide in r²SCAN is typically 25 to 35% too narrow, by our tests."], "values": {"binding_energy_from_the_valence_band_top_eV": 25.19, "counted_from": "the valence band's top"}, "structure": {"cell": {"a": 8.227, "c": 6.242}, "sites": [["K", "6c", 0.1542, 0.8458, 0], ["Ta", "2b", "1/3", "2/3", 0.4953], ["F", "2a", 0, 0, 0.258], ["F", "2b", "1/3", "2/3", 0.8099], ["F", "6c", 0.2008, 0.7992, 0.5733], ["F", "6c", 0.438, 0.562, 0.2889]], "relaxed_in": "r²SCAN", "starting_structure": "a measured one from the Crystallography Open Database"}, "ground_state": {"method": "r²SCAN", "program": "dft", "energy_above_hull_meV_per_atom": 0, "magnetic_order": "none"}, "notes_on_the_results": {"notes": ["The same calculation in plain r²SCAN gives 26.47 eV. Part of that difference is the core's own, and alike in all of the element's crystals."]}, "run_times": {"this_property": ["HSE06 single point (24 atoms, 12 k-points): 20 s on 16 vCPUs (AMD EPYC).", "r²SCAN DFPT permittivity and Born charges with their ground state (24 atoms, 36 k-points, further k-points of its own for the field's response): 14 s on 16 vCPUs (AMD EPYC).", "pydefect, image-charge correction: 2 s on 4 vCPUs (AMD EPYC).", "HSE06 ΔSCF core-level binding energy from a ground state and a spin-polarised core-hole run (96 atoms, 3 k-points): 22 min on 32 vCPUs (AMD EPYC).", "r²SCAN single point (24 atoms, 12 k-points): 12 s on 4 vCPUs (AMD EPYC).", "r²SCAN ΔSCF core-level binding energy from a ground state and a spin-polarised core-hole run (96 atoms, 3 k-points): 2.5 min on 16 vCPUs (AMD EPYC).", "Together these used 12 vCPU-hours."]}}